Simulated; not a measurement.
{"fragment": "Ir(CH3C(O)CHC(CH2)O)(acac)2", "formula": "IrC15H20O6", "abbreviations": {"acac": "acetylacetonate, C5H7O2"}, "face": "IrSi(011)", "about": "Part of a network of reactions for the thermal atomic layer deposition of IrSi on itself. The slab was cut from the crystal at rev-vdW-DF2's lattice (a = 5.556, b = 3.295, c = 6.265 Å), and is 7.4 Å thick, with its lowest 50% of atoms held and Si outermost. In rev-vdW-DF2 it had the lowest surface energy, by only 1 to 3%, of 38 endings of 9 low-index faces that aren't polar, each in its smallest cell, at chemical potentials midway between those of the film's equilibria with its two neighbouring solids. In rev-vdW-DF2's tests of this slab with Cl, CO and an adatom, a finer k-mesh than the energies' moved an energy of adsorption by up to 0.03 eV (1.6%), and more held layers by 0.07 eV (4.1%), where the percentages are of those energies' mean size.", "method": "Plane-wave PAW DFT. rev-vdW-DF2 made the structures and vibrations, from starts that learned potentials proposed, and r²SCAN+rVV10, optB88-vdW and RPBE are single points on those structures. optB88-vdW is close kin to rev-vdW-DF2, so their agreement shows little, and RPBE has no dispersion, so it binds large fragments too weakly. A star marks what is adsorbed. Each fragment is alone in its cell on a clean face, where a film that grows is crowded and rough. Energies are electronic, with no zero-point energy unless they say so. The slab is Ir48Si48, with its lowest 48 atoms held, in a cell of 1.57 nm² by 27.5 Å, with a dipole correction. Its k-mesh is 2×2 shifted for structures and 2×2 shifted for energies, which are extrapolated from a Gaussian smearing of 0.2 eV. Each energy had a search for lower electronic states. rev-vdW-DF2's also tested for a magnet, and the other methods have spin only where it found one. Free molecules and solids were relaxed in rev-vdW-DF2 too, in cells and meshes of their own, and each method has one cutoff for them and the slab. Atoms count as bonded within 1.22 times the sum of their covalent radii plus 0.1 Å, and hollows of different stacking aren't told apart. Wavenumbers are with the slab held still, so by the reduced mass the stretch of a bond to one of its atoms is too low, by up to about half where that atom is much the lighter.", "search": "The learned potential PET-MAD relaxed 112 starts, which were made by docking it at random sites. It then tried 96 changes to the lowest. Another learned potential relaxed 144 more starts. DFT relaxed 5 of the proposed structures. Its state came from none of those searches' starts, but from a second search or a saddle's descent.", "known_errors": ["Against 9 binding energies of H, O and small molecules on Ru, Rh and Ir, derived from measurements, the mean absolute error was 0.33 eV (29% of the mean size) in rev-vdW-DF2, 0.49 (43%) in r²SCAN+rVV10, 0.33 (29%) in optB88-vdW and 0.29 (25%) in RPBE. In rev-vdW-DF2, all of them were too strong. RPBE's error is mostly that of NH₃ and two alkanes, which it binds too weakly or not at all. In rev-vdW-DF2, 7 differences between them of over 0.2 eV (0.61 on average) were 25% off, and 100% had the right sign. So rev-vdW-DF2 missed our pass mark (0.2 eV and 25%, with differences under 50% off and 85% right in sign). Trends between faces are barely tested. No measured case had a halogen, a precursor or a large ligand, or was on Mo or a compound.", "In all 26 whole reactions that were checked against tabulated enthalpies (of metal halides, carbonyls and RuO₄), all four methods put the way from the gaseous precursor to the film too far uphill, by a mean 1.6 to 1.9 eV a molecule (47% to 57% of the mean size). Their spread doesn't show this error, and how it's shared among the steps is unknown.", "A random 75 early fragments were searched again, about three times as hard and from another seed. In rev-vdW-DF2 that found a state over 0.1 eV lower (3% of a mean formation energy) in 6 of them, by at most 0.8 eV. The larger ones among them had had about 50 to 65 starts on PET-MAD, where later ones have 112."], "first_starts_that_became_something_else_on_PET-MAD": {"Ir(CH3C(O)CHC(CH2)O)(acac)* + acac*": 10, "Ir(acac)2* + CH3C(O)CHC(CH2)O*": 5, "IrO(CH3CCHC(CH2)O)(acac)2*": 1, "Ir(CH3C(O)CHC(CH2)O)2(acac)* + H*": 1}, "formation_energy_eV": {"reaction": "Ir(solid) + 15 CH4(g) + 6 H2O(g) → Ir(CH3C(O)CHC(CH2)O)(acac)2* + 26 H2(g)", "rev-vdW-DF2": 13.73, "r²SCAN+rVV10": 15.08, "optB88-vdW": 12.91, "RPBE": 19.9, "range": "6.99 eV, 45% of their mean size (2.17 eV without RPBE)", "signs": "agree"}, "in_rev-vdW-DF2": {"bonded": "Ir to 1 Si; C to 1 Si (×2); O to 1 Si (×2)", "bonds_to_the_slab_Å": {"Ir1–Si(s)": [2.4], "C2–Si(s)": [1.96], "O14–Si(s)": [1.75], "O28–Si(s)": [1.72], "C35–Si(s)": [2.19]}, "own_bonds_Å": {"C2–C5": 1.49, "Ir1–O6": 2.05, "C5–O6": 1.29, "C5–C7": 1.44, "C7–C9": 1.38, "C9–C10": 1.49, "C9–O14": 1.35, "C15–C19": 1.51, "Ir1–O20": 2.05, "C19–O20": 1.28, "C19–C21": 1.43, "C21–C23": 1.38, "C23–C24": 1.49, "C23–O28": 1.31, "C29–C33": 1.49, "Ir1–O34": 2.01, "C33–O34": 1.27, "C33–C35": 1.44, "C35–C37": 1.46, "C37–C38": 1.49, "Ir1–O42": 2.02, "C37–O42": 1.27}, "bader_charge_e": -2.17, "bader_charges_e": {"Ir1": 0.65, "C2": -0.57, "C5": 0.74, "O6": -1.09, "C7": -0.05, "C9": 0.59, "C10": 0.02, "O14": -1.34, "C15": -0.0, "C19": 0.78, "O20": -1.05, "C21": -0.03, "C23": 0.67, "C24": 0.0, "O28": -1.34, "C29": -0.0, "C33": 0.78, "O34": -1.07, "C35": -0.34, "C37": 0.79, "C38": 0.0, "O42": -1.05}, "work_function_eV": {"clean": 4.95, "with_it": 3.53}, "largest_move_of_a_slab_atom_Å": 0.23, "poses_and_their_eV_above_it_on_the_structures_mesh": [["Ir to 1 Si; C to 1 Si (×2); O to 1 Si (×2)", 0.0], ["Ir to 1 Ir; C to 1 Si; O to 1 Si (×4); C to 1 Ir", 0.56], ["Ir to 1 Ir; C to 1 Si (×3); O to 1 Si (×2); C to 1 Ir and 1 Si", 0.78], ["Ir to 1 Ir and 1 Si; C to 1 Si; C to 1 Ir (×2); O to 1 Si (×3)", 0.87], ["Ir to 2 Ir; C to 1 Si; C to 1 Ir (×2); O to 1 Si (×3); O to 1 Ir", 1.32]], "structure_Å": "Ir1 0.00 0.00 2.47; C2 -1.66 -3.06 2.11; H3 -2.12 -4.00 2.45; H4 -2.18 -2.19 2.52; C5 -0.20 -3.05 2.39; O6 0.44 -1.98 2.72; C7 0.52 -4.28 2.19; H8 -0.07 -5.11 1.77; C9 1.87 -4.50 2.32; C10 2.84 -3.54 2.93; H11 3.74 -4.09 3.25; H12 2.40 -2.98 3.76; H13 3.14 -2.81 2.16; O14 2.42 -5.64 1.85; C15 -2.08 -0.36 4.90; H16 -2.85 -0.50 5.67; H17 -1.33 0.34 5.30; H18 -1.57 -1.31 4.69; C19 -2.67 0.22 3.63; O20 -2.05 0.08 2.53; C21 -3.91 0.93 3.73; H22 -4.47 0.80 4.66; C23 -4.39 1.88 2.85; C24 -5.66 2.63 3.10; H25 -6.32 2.50 2.22; H26 -5.44 3.70 3.17; H27 -6.17 2.28 4.00; O28 -3.71 2.24 1.78; C29 0.02 4.30 2.77; H30 0.50 4.77 3.64; H31 -1.07 4.32 2.89; H32 0.29 4.91 1.88; C33 0.50 2.90 2.58; O34 -0.37 1.98 2.62; C35 1.89 2.67 2.26; H36 2.53 3.54 2.45; C37 2.56 1.40 2.54; C38 4.04 1.43 2.70; H39 4.32 1.99 3.60; H40 4.44 0.41 2.75; H41 4.49 1.96 1.83; O42 1.99 0.28 2.67; Si(s) 0.47 -0.45 0.17; Si(s) -1.92 -3.06 0.16; Si(s) 2.69 -6.01 0.16; Si(s) -4.08 2.50 0.12; Si(s) 1.85 2.84 0.09"}, "run_times": ["a search for a fragment's poses with the learned potential PET-MAD (138 atoms): 3,539 s on 16 vCPUs (Intel Xeon).", "relaxations with a learned potential, and not DFT (138 atoms): 48 s on one shared H100.", "rev-vdW-DF2 relaxation of a slab, 6 runs (96 to 138 atoms): 55 to 1,105 s each on 16 vCPUs (AMD EPYC, AMD EPYC 9755, Intel Xeon).", "rev-vdW-DF2 single point on a slab, with a search for lower electronic states, 3 runs (96 to 138 atoms): 26 to 720 s each on 16 vCPUs (AMD EPYC, AMD EPYC 9755).", "r²SCAN+rVV10 single point on a slab, with a search for lower electronic states, 2 runs (96 to 138 atoms): 161 to 651 s each on 16 vCPUs (AMD EPYC, AMD EPYC 9755).", "optB88-vdW single point on a slab, with a search for lower electronic states, 2 runs (96 to 138 atoms): 31 to 105 s each on 16 vCPUs (AMD EPYC, AMD EPYC 9755).", "RPBE single point on a slab, with a search for lower electronic states, 2 runs (96 to 138 atoms): 26 to 75 s each on 16 vCPUs (AMD EPYC, AMD EPYC 9755).", "rev-vdW-DF2 force constants of an adsorbate by finite differences in the DFT code, 7 runs (138 atoms): 1,838 to 2,646 s each on 16 vCPUs (AMD EPYC 9755)."]}